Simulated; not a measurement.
{"formula": "LiCrGe2O6", "space_group": "P2_1/c", "property": "the elastic constants, and the bulk, shear and Young's moduli", "method": {"name": "small strains, starting from the crystal as relaxed in r²SCAN", "program": "VASP 6.6.1", "run_in": "r²SCAN", "as_run": ["VASP strained the relaxed crystal, in r²SCAN."], "in_general": "The cell is strained slightly along each independent direction, its atoms are relaxed, and the elastic constants are read from the stresses, in the ground state's own method and magnetic order. The moduli are Hill's means for a dense polycrystal at 0 K. They say how a perfect crystal gives at first, and nothing of when it yields or breaks. Our DFT code, VASP or ABINIT gives the forces and stresses, and our own scripts fit the constants to them. Outside our DFT code they also relax the atoms, and they correct VASP's stress for its cutoff."}, "notes": ["VASP strained the relaxed crystal, in r²SCAN."], "structure": {"cell": {"a": 9.547, "b": 8.738, "c": 5.349, "beta": 103.03}, "sites": [["Li", "4e", 0.2436, 0.0101, 0.4595], ["Cr", "4e", 0.2485, 0.6593, 0.4589], ["Ge", "4e", 0.0546, 0.1587, 0.8266], ["Ge", "4e", 0.4532, 0.1556, 0.2278], ["O", "4e", 0.1129, 0.1856, 0.1622], ["O", "4e", 0.1331, 0.5053, 0.2424], ["O", "4e", 0.1363, 0.668, 0.7393], ["O", "4e", 0.3569, 0.6667, 0.1815], ["O", "4e", 0.3818, 0.2069, 0.4941], ["O", "4e", 0.3854, 0.5264, 0.6695]], "relaxed_in": "r²SCAN", "starting_structure": "a measured one from the Crystallography Open Database"}, "values": {"bulk_modulus_in_GPa": 107, "shear_modulus_in_GPa": 64, "Young's_modulus_in_GPa": 160}, "notes_on_the_results": {"notes": ["Elastic constants in GPa (atoms relaxed under strains of about 1%, x along a and y in the plane of a and b): C₁₁ = 205, C₁₂ = 84.8, C₁₃ = 66.0, C₂₂ = 178, C₂₃ = 58.4, C₃₃ = 172, C₄₄ = 62.8, C₅₅ = 71.5, C₆₆ = 72.6, C₁₅ = 5.2, C₂₅ = 2.0, C₃₅ = −9.3, C₄₆ = 2.3.", "A polycrystal, by Hill's mean: bulk modulus 107 GPa, shear modulus 63.7 GPa, Young's modulus 160 GPa, Poisson's ratio 0.25."]}, "run_times": {"this_calculation": ["The learned potential PET-OMat, finite-difference Hessian to precondition DFT's relaxation, 9 runs (40 atoms): 21 to 40 s each on 4 vCPUs (AMD EPYC), summing to 4.4 min.", "VASP, r²SCAN relaxation in a fixed cell for the elastic constants, 9 runs (40 atoms, 54 k-points, spin-polarised): from 55 min (3 steps) to 4.4 h (9 steps) on 32 vCPUs, summing to 18 h.", "Together these used 591 vCPU-hours."]}}